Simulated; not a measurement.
{"formula": "CaSb3", "space_group": "P-1", "property": "electric field gradients and quadrupole couplings", "method": {"name": "r²SCAN+rVV10", "program": "dft", "known_error": "In our tests on 74 crystals, 83 quadrupole couplings of various elements lay typically 10% from the measured ones, and within 25% four times in five, though small ones can be far off."}, "notes": ["The gradients are for atoms at rest. Vzz is the tensor's principal value of largest size. A coupling is the size of eQVzz/h, for the isotope's tabulated quadrupole moment Q (Stone, IAEA, INDC(NDS)-0833, 2021). A site's number counts its element's sites in the structure's order.", "Spin–orbit coupling is left out, which can move the gradients at and beside Sb. In our tests it moved some heavy elements' by next to nothing, and Bi's in Bi₂Se₃ by over half."], "caution": "Some of these results are doubtful; see the notes after them.", "structure": {"cell": {"a": 6.346, "b": 6.401, "c": 6.418, "alpha": 81.65, "beta": 70.11, "gamma": 77.24}, "sites": [["Ca", "2i", 0.1638, 0.1987, 0.0858], ["Sb", "2i", 0.2582, 0.0779, 0.5622], ["Sb", "2i", 0.264, 0.5262, 0.5307], ["Sb", "2i", 0.3067, 0.6666, 0.0788]], "relaxed_in": "r²SCAN+rVV10", "starting_structure": "a calculated one, made by putting other elements into a structure from the Materials Project or the Crystallography Open Database and relaxing it with the learned potential PET-OMat"}, "values": {"sites": {"Ca": {"Vzz_1e21_V_per_m2": 0.84, "asymmetry": 0.89, "isotope": "43Ca", "quadrupole_coupling_size_MHz": 0.828, "highest_NQR_line_MHz": 0.162}, "Sb1": {"Vzz_1e21_V_per_m2": -41.0, "asymmetry": 0.39, "Vzz_axis": "at 90° to its shortest bond (to Sb)", "isotope": "121Sb", "quadrupole_coupling_size_MHz": 538, "highest_NQR_line_MHz": 157}, "Sb2": {"Vzz_1e21_V_per_m2": -17.6, "asymmetry": 0.12, "Vzz_axis": "at 56° to its shortest bond (to Sb)", "isotope": "121Sb", "quadrupole_coupling_size_MHz": 232, "highest_NQR_line_MHz": 69.3}, "Sb3": {"Vzz_1e21_V_per_m2": -40.9, "asymmetry": 0.42, "Vzz_axis": "at 90° to its shortest bond (to Sb)", "isotope": "121Sb", "quadrupole_coupling_size_MHz": 537, "highest_NQR_line_MHz": 156}}}, "ground_state": {"method": "r²SCAN+rVV10", "program": "dft", "energy_above_hull_meV_per_atom": 15, "magnetic_order": "none"}, "notes_on_the_results": {"notes": ["By Löwdin's projections, Sb1's p orbital along the axis of Vzz holds 1.51 electrons, and the two across it 1.01 each on average; Sb2's p orbital along the axis of Vzz holds 1.23 electrons, and the two across it 1.00 each on average; Sb3's p orbital along the axis of Vzz holds 1.53 electrons, and the two across it 1.02 each on average. These counts move charge from anions to cations, so they compare only between sites with like neighbours, and to about 0.03 electron. In our tests such counts followed large changes of a gradient, but not always those of about 10%.", "At Ca, a coarser mesh of k-points may change the gradient by up to a quarter, or by 0.04 × 10²¹ V/m² where it is small.", "Where the asymmetry is near 1, Vzz's sign and axis say little.", "The remaining notes are on the crystal's structure and ground state.", "Learned potentials relaxed some other structures of this formula and put them higher, and DFT didn't calculate them, so one may still be lower.", "The ground state's bands, in r²SCAN+rVV10, touch or overlap only slightly, and that functional can close a real gap."]}, "run_times": {"this_property": ["r²SCAN+rVV10 single point with electric field gradients, 2 runs (8 atoms): 38 s (840 k-points) and 60 s (1,848 k-points) on 16 vCPUs (Intel Xeon).", "r²SCAN+rVV10 single point (8 atoms, 420 k-points): 29 s on 16 vCPUs (Intel Xeon).", "Together these used 34 vCPU-minutes."]}}